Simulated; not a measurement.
{"formula": "Ce6CdSi2S14", "space_group": "P3", "property": "electric field gradients and quadrupole couplings", "method": {"name": "r²SCAN", "program": "dft", "known_error": "In our tests on 74 crystals, none a known magnet or with a U, 83 quadrupole couplings lay typically 10% from the measured ones, but small ones can be far off, and in four salts with nearly degenerate d orbitals Fe's Mössbauer splittings were mostly 1.6 to 3 times too large."}, "notes": ["The gradients are for atoms at rest. Vzz is the tensor's principal value of largest size. A coupling is the size of eQVzz/h, for the isotope's tabulated quadrupole moment Q (Stone, IAEA, INDC(NDS)-0833, 2021). A site's number counts its element's sites in the structure's order.", "Spin–orbit coupling is left out, which can move the gradients at and beside Ce. In our tests it moved some heavy elements' by next to nothing, and Bi's in Bi₂Se₃ by over half.", "The gradients are those of the magnetic state, whose order, uneven filling of the orbitals or slight distortion can give a site a gradient or an asymmetry that the structure's symmetry forbids. Where it makes a site's atoms differ, the largest is given. An NQR line leaves out the hyperfine field of that order, which would split it.", "The remaining notes are on the crystal's structure and ground state.", "r²SCAN leaves the 4f electron of trivalent Ce at the Fermi level, which can make an insulator a metal. A partly filled 4f shell has several states in r²SCAN, and a calculation can end in one that is up to 0.1 eV per atom above the lowest.", "r²SCAN can choose the wrong magnetic order, or give one to a crystal that really has none."], "caution": "Some of these results are doubtful; see the notes after them.", "structure": {"cell": {"a": 10.311, "c": 5.761}, "sites": [["Ce", "3d", 0.1238, 0.3578, 0], ["Ce", "3d", 0.3579, 0.2335, 0.4945], ["Cd", "1a", 0, 0, 0.7583], ["Si", "1b", "1/3", "2/3", 0.4137], ["Si", "1c", "2/3", "1/3", 0.9063], ["S", "1b", "1/3", "2/3", 0.778], ["S", "1c", "2/3", "1/3", 0.2712], ["S", "3d", 0.0878, 0.2537, 0.5188], ["S", "3d", 0.1153, 0.5905, 0.272], ["S", "3d", 0.2527, 0.1675, 0.0067], ["S", "3d", 0.5248, 0.115, 0.7662]], "relaxed_in": "r²SCAN", "starting_structure": "a guess, made by putting other elements into another crystal's structure, and relaxing or resizing it with learned potentials"}, "values": {"sites": {"Ce1": {"Vzz_1e21_V_per_m2": null}, "Ce2": {"Vzz_1e21_V_per_m2": null}, "Cd": {"Vzz_1e21_V_per_m2": 0.91, "asymmetry": 0.0}, "Si1": {"Vzz_1e21_V_per_m2": -1.03, "asymmetry": 0.0}, "Si2": {"Vzz_1e21_V_per_m2": -0.8, "asymmetry": 0.0}, "S1": {"Vzz_1e21_V_per_m2": 9.61, "asymmetry": 0.0, "Vzz_axis": "along c (towards a neighbouring Si)", "isotope": "33S", "quadrupole_coupling_size_MHz": 16.1, "highest_NQR_line_MHz": 8.06}, "S2": {"Vzz_1e21_V_per_m2": 9.35, "asymmetry": 0.0, "Vzz_axis": "along c (towards a neighbouring Si)", "isotope": "33S", "quadrupole_coupling_size_MHz": 15.7, "highest_NQR_line_MHz": 7.85}, "S3": {"Vzz_1e21_V_per_m2": 3.59, "asymmetry": 0.37, "Vzz_axis": "at 15° to its shortest bond (to Cd)", "isotope": "33S", "quadrupole_coupling_size_MHz": 6.02, "highest_NQR_line_MHz": 3.08}, "S4": {"Vzz_1e21_V_per_m2": 9.97, "asymmetry": 0.11, "Vzz_axis": "towards a neighbouring Si", "isotope": "33S", "quadrupole_coupling_size_MHz": 16.7, "highest_NQR_line_MHz": 8.38}, "S5": {"Vzz_1e21_V_per_m2": 3.43, "asymmetry": 0.47, "Vzz_axis": "at 18° to its shortest bond (to Cd)", "isotope": "33S", "quadrupole_coupling_size_MHz": 5.76, "highest_NQR_line_MHz": 2.98}, "S6": {"Vzz_1e21_V_per_m2": 9.94, "asymmetry": 0.07, "Vzz_axis": "towards a neighbouring Si", "isotope": "33S", "quadrupole_coupling_size_MHz": 16.7, "highest_NQR_line_MHz": 8.35}}}, "ground_state": {"method": "r²SCAN", "program": "dft", "energy_above_hull_meV_per_atom": 0, "magnetic_order": "ferromagnetic", "kind_of_order_is_decided_in_this_method": false}, "notes_on_the_results": {"notes": ["In 10²¹ V/m², Vzz comes out as +7.19 (asymmetry 0.98) at Ce1 and +6.66 (asymmetry 0.93) at Ce2. That isn't given as a value, since the f shell may be partly filled, and this calculation can't be relied on for which of its orbitals are filled.", "By Löwdin's projections, S1's p orbital along the axis of Vzz holds 1.36 electrons, and the two across it 1.68 each on average; S4's p orbital along the axis of Vzz holds 1.37 electrons, and the two across it 1.65 each on average; S6's p orbital along the axis of Vzz holds 1.37 electrons, and the two across it 1.65 each on average. These counts move charge from anions to cations, so they compare only between sites with like neighbours, and to about 0.03 electron. In our tests such counts followed large changes of a gradient, but not always those of about 10%.", "Where the asymmetry is near 1, Vzz's sign and axis say little.", "The remaining notes are on the crystal's structure and ground state.", "The magnetic order is undecided, since the lowest states are too close to rank with confidence.", "Beside the open 4f shell of trivalent Ce, the gap in r²SCAN usually opens at the 4f levels, and one of this size was typically a third of HSE06's in our tests."]}, "run_times": {"this_property": ["r²SCAN single point with electric field gradients (23 atoms, 112 k-points, spin-polarised): 25 min on 16 vCPUs (Intel Xeon).", "r²SCAN single point (23 atoms, 112 k-points, spin-polarised): 24 min on 16 vCPUs (Intel Xeon).", "Together these used 13 vCPU-hours."]}}